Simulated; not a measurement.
{"formula": "NbO2", "space_group": "P2_1/c", "property": "elastic stiffness", "method": {"name": "r²SCAN, from the stresses under strains of about 1% with the atoms relaxed, at 0 K", "program": "dft", "known_error": "In our tests of r²SCAN on semiconductors and insulators without moments, the bulk modulus was typically 6% from the measured one (167 crystals), and the shear modulus 4%, mostly too high (57)."}, "notes": ["The constants are the independent ones, in Voigt's notation, with x along a and y in the plane of a and b.", "The first three moduli are a polycrystal's, as Hill's means of Reuss's and Voigt's bounds, and they give the sound speeds and the Debye temperature. The hydrostatic bulk modulus is a single crystal's, in the limit of zero pressure. The minimum conductivity is Cahill's estimate of what vibrations alone would carry in the same solid fully disordered, at high temperature, and isn't the crystal's.", "An elastically stable crystal can still have unstable vibrations."], "caution": "The crystal's structure or ground state is in some doubt; see the notes after the results.", "structure": {"cell": {"a": 5.663, "b": 5.284, "c": 9.724, "beta": 93.97}, "sites": [["Nb", "4e", 0.1252, 0.0908, 0.3745], ["Nb", "4e", 0.3751, 0.6614, 0.3697], ["O", "4e", 0.1078, 0.0347, 0.7721], ["O", "4e", 0.1537, 0.694, 0.0101], ["O", "4e", 0.3604, 0.1974, 0.9884], ["O", "4e", 0.4168, 0.5184, 0.7669]], "relaxed_in": "r²SCAN", "starting_structure": "a guess, made by putting other elements into another crystal's structure, and relaxing or resizing it with learned potentials"}, "values": {"bulk_modulus_GPa": 171, "shear_modulus_GPa": 82.0, "young_modulus_GPa": 212, "poisson_ratio": 0.29, "elastically_stable": true, "elastic_constants_GPa": {"C11": 309, "C12": 125, "C13": 140, "C22": 270, "C23": 130, "C33": 220, "C44": 83.6, "C55": 137, "C66": 77.7, "C15": 16.2, "C25": 29.1, "C35": 38.6, "C46": -2.9}, "density_g_per_cm3": 5.72, "hydrostatic_bulk_modulus_GPa": 166, "bulk_modulus_bounds_GPa": [166, 176], "shear_modulus_bounds_GPa": [77.4, 86.6], "universal_anisotropy_index": 0.65, "bulk_over_shear_modulus": 2.09, "young_moduli_along_x_y_z_GPa": [210, 185, 128], "linear_compressibilities_along_x_y_z_per_TPa": [1.24, 1.9, 2.88], "longitudinal_sound_speed_km_per_s": 7.01, "transverse_sound_speed_km_per_s": 3.79, "mean_sound_speed_km_per_s": 4.23, "debye_temperature_K": 548, "minimum_lattice_thermal_conductivity_W_per_m_K": 1.5}, "measured": ["Measured on NbO2 (low-temperature phase (distorted rutile), I41/a): Debye temperature 596 K (from elastic constants).", "Measured on NbO2 (tetragonal, I41/a): Poisson's ratio 0.319 (296 K, Hill average from single-crystal constants, ultrasonic pulse).", "Measured on NbO2 (tetragonal, I41/a): Poisson's ratio 0.318 (298 K, Hill average from single-crystal constants, ultrasonic pulse).", "Measured on NbO2 (tetragonal, I41/a): bulk modulus 235.8 GPa (298 K, adiabatic, Hill average from single-crystal constants, ultrasonic pulse).", "Measured on NbO2 (tetragonal, I41/a): bulk modulus 235.42 GPa (296 K, adiabatic, Hill average from single-crystal constants, ultrasonic pulse).", "Measured on NbO2 (I41/a): density 5980 kg/m³, or 5.98 g/cm³.", "Measured on NbO2 (tetragonal, I41/a): density 5.9 g/cm³ (theoretical density).", "Measured on NbO2 (I41/a): density 5.9 g/cm³ (X-ray).", "Measured on NbO2 (tetragonal, I41/a): longitudinal speed of sound 7.877 km/s (298 K, Hill average from single-crystal constants, ultrasonic pulse).", "Measured on NbO2 (tetragonal, I41/a): longitudinal speed of sound 7.832 km/s (296 K, Hill average from single-crystal constants, ultrasonic pulse).", "Measured on NbO2 (tetragonal, I41/a): shear modulus 97.7 GPa (298 K, Hill average from single-crystal constants, ultrasonic pulse).", "Measured on NbO2 (tetragonal, I41/a): shear modulus 97.19 GPa (296 K, Hill average from single-crystal constants, ultrasonic pulse).", "Measured on NbO2 (tetragonal, I41/a): transverse speed of sound 4.041 km/s (296 K, Hill average from single-crystal constants, ultrasonic pulse).", "Measured on NbO2 (tetragonal, I41/a): transverse speed of sound 4.069 km/s (298 K, Hill average from single-crystal constants, ultrasonic pulse)."], "ground_state": {"method": "r²SCAN", "program": "dft", "energy_above_hull_meV_per_atom": 38, "magnetic_order": "none"}, "notes_on_the_results": {"notes": ["The remaining notes are on the crystal's structure and ground state.", "The crystal lies 38 meV per atom above another structure of this formula, one from the Materials Project in space group I4_1/a.", "In r²SCAN, a gap as narrow as this crystal's is often half the real one, or less."]}, "run_times": {"this_property": ["r²SCAN relaxation in a fixed cell for the elastic constants, 9 runs (24 atoms, 924 k-points): from 2.2 min (3 steps) to 14 min (10 steps) on 16 vCPUs (AMD EPYC), summing to 80 min.", "r²SCAN single point for the elastic constants (24 atoms, 924 k-points): 61 s on 16 vCPUs (AMD EPYC).", "Together these used 22 vCPU-hours."]}}